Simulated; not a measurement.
{"title": "A matched pair for the selective deposition of Ru: Ru(tmm)(CO)₃, with no inhibitor, on Mo₂N(001) and on SiO₂", "precursor": "Ru(tmm)(CO)₃ [tricarbonyl(trimethylenemethane)ruthenium]", "co-reactant": "H₂ [hydrogen]", "series": ["Selective deposition: Ru(tmm)(CO)₃ [tricarbonyl(trimethylenemethane)ruthenium], with no inhibitor, on two surfaces. The first is each member in turn, and the second is amorphous SiO₂ with 4.1 OH per nm²", "Selective deposition: each precursor, with no inhibitor, on two surfaces. The first is bare β-Mo₂N(001), and the second is amorphous SiO₂ with 4.1 OH per nm²"], "method": "Plane-wave PAW DFT, on periodic slabs. Learned potentials quenched any glass and proposed the poses and paths, and r²SCAN+rVV10 refined the lowest, so it gives the structures, bond lengths and charges. The other functionals' energies are single points on those structures, with hybrids only where the slab has a gap. A lower pose or path may exist, and only a few sorts of first reaction were searched.", "known_errors": "Such calculations failed our test of whether they predict a measured selectivity. A kinetic rule, which we fixed beforehand, turned their energies into a call of growth on one surface, on the other, or with no selectivity. It was right for 22 of 50 published cases (44%), where always saying “no selectivity” is right for 25. Of the 25 selective cases it got 6 and had 3 backwards, and it called 9 of the other 25 selective. Where all the functionals agreed it was right for 19 of 38. On 24 further cases it got 11, as does that same guess. This tests the slabs, the energies and that rule together, and says nothing of any one energy's accuracy. The simpler comparisons of rates that are given here weren't tested themselves, and neither they nor the methods' agreement should be read as a forecast of whether or where a film grows. Each surface is one small, ideal patch, which is taken to stay as it is. A rate is that of the most reactive site that was found, however scarce, so a face with few such sites can seem as reactive as one with many. Steps, grain boundaries, dirt, later reactions, the precursor's decomposition in the gas and the growth of nuclei are left out, so a ratio of first steps' rates isn't a film's selectivity. This method's transition states missed our check against measurements: r²SCAN+rVV10 put 18 of 19, mostly of small molecules on silicon and metals, lower against the gas than experiments do, and was off by 0.38 eV on average (76% of their mean size, or 3.7 decades in a rate at 250 °C), and rev-vdW-DF2 by 0.30 eV (59%). A second check judged r²SCAN+rVV10's mean errors by pass marks that we fixed beforehand. Its measurements are mostly of small molecules, and its desorptions mostly of weakly bound ones, near 200 K. The 55 free-energy barriers to desorption from metals were 22% off, mostly too high, which passes, but is no better than guessing one value for all (rev-vdW-DF2 was 30% off, mostly too low, and misses). Without Au and Ag r²SCAN+rVV10's error is 32%, which would miss. The 31 on bare oxides and graphite were 18% off, which passes (rev-vdW-DF2 was 29% off, and misses). The 20 prefactors of desorption were 1.5 decades off, mostly too high, which only just passes, but is no better than guessing one value for all. The 16 free-energy barriers to a first reaction on metals were 26% off, mostly too low, which misses (rev-vdW-DF2 was 26% off, mostly too low, and misses). The 14 free-energy barriers to a layer's decomposition on metals were 51% off, mostly too high, which misses, and is no better than guessing one value for all (rev-vdW-DF2 was 50% off, and misses). The worst was four times too high, in a perfect layer that left its fragments no free site, and 3 more layers gave no value. The 10 chances that a precursor reacts at a collision were 4.2 decades off, too high in 8, which misses, and is no better than guessing one value for all (rev-vdW-DF2 was 4.0 decades off, too high in 8, and misses). About half of those references are our estimates from the dose that saturates a face, whereas the calculation is for its best site. The 12 chances that H₂ or CH₄ reacts at a collision with a metal were 1.6 decades off, too high in 12, which passes (rev-vdW-DF2 was 1.0 decades off, too high in 10, and passes). The 43 full layers' densities were 27% off, which misses. On metals the outcome was right for 42 of 43 molecules that react on heating, and 18 of 27 that leave whole, which misses. Another 5 of its slowest cases hadn't ended. No rate was checked for a precursor of Mo, Ru or Hf, on a native oxide, or for any precursor on a layer. The Mo₂N(001) slab isn't in its lowest form. The values here count from the slab as it was prepared, unless they say otherwise. The SiO₂ slab isn't in its lowest form. The values here count from the slab as it was prepared, unless they say otherwise.", "definitions": "Energies are electronic ones, in eV, with no zero-point term. A binding energy, a top and a reaction energy count from the surface and the molecule apart, and are negative where they lie lower. A reaction's top is its highest saddle, or what stands in for one, and its products may lie higher still. Its barrier is that top above the whole molecule's bound state, as it's given. No barrier was searched between that state and the gas or a path's start, so the desorption barrier is taken as the binding's size. A reaction's values are those of the site where its path was followed, and its product may lie lower at another. A table of the fastest reaction's rates takes each method's own fastest at each temperature. A star marks what is bound to the surface, and ·H a molecule or ligand that has taken up a hydrogen.", "rates": {"about": "Rates are by transition-state theory, from each named method's energies on r²SCAN+rVV10's structures, with a value for each temperature. The spread is the range of the methods' logarithms. rev-vdW-DF2 and optB88-vdW are close kin, so their agreement shows little. Gases are ideal, with their translation, rigid rotation, symmetry number and spin. Calculated vibrations are r²SCAN+rVV10's harmonic ones, of the whole molecule and of the surface's light atoms that it engages. A small imaginary one counts as real, and any under 50 cm⁻¹ is raised to that. Estimated vibrations come from a rule of ours, which turns a gas's rigid motions into soft vibrations and is fitted to calculated ones, so their prefactors are only typical ones. On 919 calculated states, most of them outside that fit, it misses the free energy's thermal part by 12% on average (about 13-fold in a rate at 280 °C), and by far more with bulky ligands, so it's shifted to match a like calculated state where there is one. Where H₂ meets a precursor's fragment, the estimate for a top or an added product is instead the median of the like calculated ones, which misses those by 7% on average. Every site is taken to cover 0.2 nm², to match the calculated one, to ignore its neighbours and to trap each molecule that strikes it while it's empty. Desorption follows from that by detailed balance. “At once” marks a constant over kT/h, about 10¹³ s⁻¹, where this theory fails and no spread is given. A reaction's rate is how fast an unreacted site is converted for good, if that were its only reaction. A product can fall back until its by-product leaves, or until a further step uses it up, which is assumed to take a second. Only the time that a site spends unreacted is counted, so a rate can exceed that step's. An H atom that splits off an arriving molecule on a metal is assumed not to return. The rate includes the wait for a molecule, so it can't exceed the collisions, and methods that all reach that limit may still differ on the barrier. Tunnelling, other conformers and a weakly bound molecule's free gliding are left out, so the spread isn't the whole error. These are single steps on an ideal face, and not rates of growth.", "celsius": [150, 250, 350], "pressures_Pa": {"precursor": 10, "co-reactant": 100}}, "surfaces": {"Mo₂N(001)": {"is": "bare β-Mo₂N(001)", "note": "In r²SCAN+rVV10 this slab is slightly lower with weak magnetic moments, which may be an artefact of the functional.", "work_function_eV": {"r²SCAN+rVV10": 3.79}}, "SiO₂": {"is": "amorphous SiO₂ with 4.1 OH per nm²", "note": "This is one patch of 1.5 nm² of one glass, whose sites differ from each other and from other patches'. It has strained small rings, and hollows about 5 Å deep.", "its_form_here": "These are the values of another form of the surface, 0.02 eV below the prepared one in r²SCAN+rVV10, to which it relaxed once a molecule was taken off.", "slab's_band_edges_from_the_vacuum_eV": {"r²SCAN+rVV10": {"highest_filled": -7.92, "lowest_empty": -1.73}, "HSE06-D3(BJ)": {"highest_filled": -8.86, "lowest_empty": -1.55}}}}, "precursor_on_the_clean_surfaces": {"Mo₂N(001)": {"cell": "1.44 nm², 96 atoms before the gas, 3×3 k-points and 540 eV", "doubts": ["Some of these results are doubtful; see the notes after them."], "whole_molecule": {"held_by": "7 bonds between its C and the face's Mo, 4 bonds between its O and the face's Mo and 1 bond between its Ru and the face's N", "shortest_distances_Å": {"its C to the face's Mo": 2.11, "its O to the face's Mo": 2.14, "its Ru to the face's N": 2.31}, "its_most_stretched_bond": "Ru–C, by 43%", "bader_charge_of_the_bound_molecule_e": -2.38, "binding_energy_eV": {"r²SCAN+rVV10": -4.07, "rev-vdW-DF2": -3.48, "optB88-vdW": -3.38, "spread": "0.69 eV (17%)"}, "vibrations": "calculated", "desorption": {"log10_prefactor_per_second_at_250_C": 19.9, "log10_rate_constant_per_second": {"r²SCAN+rVV10": [-28.9, -19.5, -13.2], "rev-vdW-DF2": [-21.9, -13.9, -8.5], "optB88-vdW": [-20.7, -12.9, -7.6], "spread": [8.2, 6.6, 5.6]}}}, "fastest_reaction_by_r²SCAN+rVV10_at_250_C": {"equation": "Ru(tmm)(CO)₃ → Ru(tmm)(CO)₂* + CO*", "doubts": ["Some of these results are doubtful; see the notes after them."], "sort": "scission of its Ru–CO bond", "lengths_at_its_top_Å": {"Ru–C, parting": 2.72}, "bader_charge_of_the_gas's_atoms_at_its_end_e": -2.5, "barrier_eV": {"optB88-vdW": 0.95}, "top_eV": {"rev-vdW-DF2": -2.45, "optB88-vdW": -2.43}, "reaction_energy_eV": {"r²SCAN+rVV10": -4.39, "rev-vdW-DF2": -3.7, "optB88-vdW": -3.68, "spread": "0.71 eV (16%)"}, "vibrations": "calculated and estimated", "log10_prefactor_per_second_at_250_C": 13.0, "notes_on_the_results": {"doubts": ["A stretch of its way has no located saddle, and a higher one may lie there.", "Its top has no imaginary vibration among the atoms that were moved, so it's very flat, or needs more of the face to move.", "Its reaction energy is that of a lower form of the product, to which no way was calculated."]}}, "log10_rate_of_the_fastest_reaction_per_site_per_second": {"r²SCAN+rVV10": [3.4, 3.9], "rev-vdW-DF2": [3.6, 4.1], "optB88-vdW": [2.8, 3.3, 4.1]}, "other_reactions": [{"equation": "Ru(tmm)(CO)₃ → C₇H₅O₃Ru* + H*, by C–H scission, on the face's metal atoms", "r²SCAN+rVV10": {"top_eV": -2.83, "reaction_energy_eV": -3.36}}], "notes_on_the_results": {"doubts": ["The bound molecule has a bond far longer than in the gas (Ru–C, by 43%), so it's only loosely called whole. Its binding, and the barriers that count from it, are those of a molecule that has already opened or partly come apart."]}}, "SiO₂": {"cell": "1.45 nm², 101 atoms before the gas, 1×1 k-points and 540 eV", "whole_molecule": {"held_by": "1 hydrogen bond between its O and the face's H", "shortest_distances_Å": {"its O to the face's H": 2.04}, "bader_charge_of_the_bound_molecule_e": 0.04, "binding_energy_eV": {"rev-vdW-DF2": -0.73, "optB88-vdW": -1.06, "HSE06-D3(BJ)": -0.93, "ωB97M-V": -0.89}, "vibrations": "calculated", "desorption": {"log10_prefactor_per_second_at_250_C": 17.6, "log10_rate_constant_per_second": {"r²SCAN+rVV10": [8.8, 10.5, 11.6], "rev-vdW-DF2": [10.3, 11.7, 12.7], "optB88-vdW": [6.3, 8.5, 9.9], "HSE06-D3(BJ)": [7.9, 9.8, 11.0], "ωB97M-V": [8.4, 10.2, 11.4], "spread": [4.0, 3.2, 2.8]}}}, "fastest_reaction_by_r²SCAN+rVV10_at_250_C": {"equation": "O–H* + Ru(tmm)(CO)₃ → O–Ru(CO)₃(tmm·H)*", "doubts": ["Some of these results are doubtful; see the notes after them."], "sort": "addition of the face's O–H to its tmm ligand and its Ru", "lengths_at_its_top_Å": {"O–H, parting": 1.51, "H–C, forming": 1.3, "Ru–O, forming": 3.41}, "bader_charge_of_the_gas's_atoms_at_its_end_e": 0.73, "barrier_eV": {"rev-vdW-DF2": 0.96, "optB88-vdW": 0.96, "HSE06-D3(BJ)": 1.05, "ωB97M-V": 1.02}, "top_eV": {"r²SCAN+rVV10": 0.17, "rev-vdW-DF2": 0.24, "optB88-vdW": -0.1, "HSE06-D3(BJ)": 0.12, "ωB97M-V": 0.13, "spread": "0.34 eV (200%)"}, "reaction_energy_eV": {"r²SCAN+rVV10": -1.23, "rev-vdW-DF2": -1.05, "optB88-vdW": -1.39, "HSE06-D3(BJ)": -1.19, "ωB97M-V": -1.33, "spread": "0.34 eV (28%)"}, "vibrations": "calculated", "log10_prefactor_per_second_at_250_C": 12.0, "notes_on_the_results": {"doubts": ["By r²SCAN+rVV10 at 250 °C its product mostly falls back, so its rate rests on the assumed further step, and would be higher if that is quicker.", "Its reaction energy is that of a lower form of the product, to which no way was calculated."]}}, "log10_rate_of_the_fastest_reaction_per_site_per_second": {"r²SCAN+rVV10": [-3.4, -3.8, -5.5], "rev-vdW-DF2": [-4.3, -5.5, -6.9], "optB88-vdW": [-0.3, -2.2, -4.2], "HSE06-D3(BJ)": [-2.8, -4.1, -5.8], "ωB97M-V": [-3.0, -3.0]}, "other_reactions": [{"equation": "Ru(tmm)(CO)₃ → Ru(tmm)(CO)₂* + CO", "doubts": ["Some of these results are doubtful; see the notes after them."], "r²SCAN+rVV10": {"reaction_energy_with_the_by_product_in_the_gas_eV": 0.93}, "notes_on_the_results": {"doubts": ["Its saddle is very loose, or another motion's."]}}]}}, "co_reactant_on_the_clean_surface": {"Mo₂N(001)": {"cell": "1.44 nm², 96 atoms before the gas, 3×3 k-points and 510 eV", "whole_molecule": {"held_by": "2 bonds between its H and the face's Mo", "shortest_distances_Å": {"its H to the face's Mo": 1.89}, "its_most_stretched_bond": "H–H, by 15%", "bader_charge_of_the_bound_molecule_e": -0.16, "binding_energy_eV": {"r²SCAN+rVV10": -0.64, "rev-vdW-DF2": -0.51, "optB88-vdW": -0.49, "spread": "0.15 eV (23%)"}, "vibrations": "calculated", "desorption": {"log10_prefactor_per_second_at_250_C": 15.4, "log10_rate_constant_per_second": {"r²SCAN+rVV10": [8.8, 10.0, 10.9], "rev-vdW-DF2": [10.3, 11.3, 11.9], "optB88-vdW": [10.6, 11.5, 12.2], "spread": [1.5, 1.3]}}}, "fastest_reaction_by_r²SCAN+rVV10_at_250_C": {"equation": "H₂ → H* + H*, on the face's metal atoms", "doubts": ["Some of these results are doubtful; see the notes after them."], "sort": "scission of its H–H bond on the face's metal atoms", "lengths_at_its_top_Å": {"H–H, parting": 1.34}, "bader_charge_of_the_gas's_atoms_at_its_end_e": -0.94, "barrier_eV": {"r²SCAN+rVV10": 0.17, "rev-vdW-DF2": 0.21, "optB88-vdW": 0.22, "spread": "0.05 eV (29%)"}, "top_eV": {"r²SCAN+rVV10": -0.47, "rev-vdW-DF2": -0.3, "optB88-vdW": -0.27, "spread": "0.20 eV (43%)"}, "reaction_energy_eV": {"r²SCAN+rVV10": -0.92, "rev-vdW-DF2": -0.88, "optB88-vdW": -0.73, "spread": "0.19 eV (21%)"}, "vibrations": "calculated", "log10_prefactor_per_second_at_250_C": 13.4, "notes_on_the_results": {"doubts": ["By r²SCAN+rVV10 at 250 °C its H could return within a second, so its rate holds only if that H is carried off.", "Its reaction energy is that of a lower form of the product, to which no way was calculated."]}}, "log10_rate_of_the_fastest_reaction_per_site_per_second": {"r²SCAN+rVV10": [6.3, 6.2, 6.2], "rev-vdW-DF2": [6.2, 6.1, 6.0], "optB88-vdW": [6.2, 6.1, 5.9], "spread": [0.1, 0.1, 0.3]}, "other_reactions": [{"equation": "H₂ → H* + H*, with one H going to the face's N", "doubts": ["Some of these results are doubtful; see the notes after them."], "r²SCAN+rVV10": {"top_eV": 0.46, "reaction_energy_eV": -0.08}, "notes_on_the_results": {"doubts": ["At 250 °C its product mostly falls back.", "Its reaction energy is that of a lower form of the product, to which no way was calculated."]}}]}}, "comparison": {"about": "These are calculated steps on ideal slabs, and no forecast of whether or where a film grows, even where the methods agree. A rule that we built on such steps called 22 of 50 published cases of selective deposition rightly (44%), where always saying “no selectivity” gets 25. What follows comes from the same states as the rates above. The precursor's uptake is how often an empty site gains it for at least a second. Where the bound molecule stays that long, every collision is assumed to count, less any that a calculated saddle before that state turns back. Otherwise it's the collisions times the chance of its likeliest reaction that leaves its central atom there. It has a range where a product can fall back or carry that atom off, or where the whole molecule, if it ignored its neighbours, would fill most sites but leaves within a second, as the further step that uses that state up takes a second or no time. Where r²SCAN+rVV10 has a by-product leave within that second, its calculated exit is the further step, and gives no range.", "log10_of_the_precursor's_uptake_on_Mo₂N(001)_over_that_on_SiO₂": {"r²SCAN+rVV10": [7.6, 8.0, "7.0 to 9.6"], "rev-vdW-DF2": [8.5, "7.9 to 9.6", "7.5 to 11.0"], "optB88-vdW": [4.5, "4.7 to 6.4", "4.8 to 8.3"], "spread": [4.0, 3.3, 2.7]}, "at_250_C": "By r²SCAN+rVV10, on Mo₂N(001) the precursor binds by 4.1 eV and stays, and is assumed to be taken up at every collision, which is an upper limit, as any barrier on its way in is left out. On Mo₂N(001) its bound state already has a bond far longer than in the gas, and so is partly reacted. On SiO₂ the precursor is taken up by reacting (O–H* + Ru(tmm)(CO)₃ → O–Ru(CO)₃(tmm·H)*), at about 10^-4 s⁻¹. Its calculated uptake is at least tenfold faster on Mo₂N(001) by all 3 methods."}, "run_times": {"about": "Measured hours of all the calculations that this pair draws on, most of which other records share. A card is a GPU.", "programs": ["dft", "dft", "PET-MAD-S 1.6.0", "dft-python", "simple-dftd3 1.7"], "r²SCAN+rVV10": {"core_hours": 3803.8, "card_hours": 0.11}, "rev-vdW-DF2": {"core_hours": 81.65}, "optB88-vdW": {"core_hours": 115.76}, "HSE06-D3(BJ)": {"core_hours": 5.19, "card_hours": 0.09}, "ωB97M-V": {"core_hours": 29.33, "card_hours": 0.23}, "searches, and other runs": {"core_hours": 817.74, "card_hours": 0.19}}}